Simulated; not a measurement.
{"formula": "LaIrF6", "space_group": "Fm-3m", "property": "infrared spectrum", "method": {"name": "r²SCAN, from the harmonic vibrations at Γ and the Born charges", "program": "dft", "known_error": "In our tests of r²SCAN on 200 measured infrared and Raman lines of 41 crystals, half of the frequencies were within 1.6% and nine in ten within 7%, soft ones worst, but no intensity was compared with a measurement."}, "notes": ["By symmetry, the optical modes are A1g + Eg + T2g, seen in Raman spectra alone; 3T1u, seen in infrared spectra alone; and T1g + T2u, seen in neither.", "Only a few kinds of bond are examined in naming a mode's motion, so it may also stretch others.", "The lines are at their harmonic, transverse frequencies, and a negative one is imaginary. Stability away from Γ wasn't calculated. Intensities are areas, averaged over directions and for a mole of the formula as it's written. A relative one has the largest as 100, and is null where symmetry forbids the line. Only the main shares of the kinetic energy are given.", "The values leave out spin–orbit coupling.", "The remaining notes are on the crystal's structure and ground state.", "In our tests on compounds of Rh, Ir, Pd, Pt or Au with oxygen or a halogen, the gap in r²SCAN was typically 30 to 50% narrower than HSE06's, which may itself be too wide.", "With spin–orbit coupling a gap in r²SCAN is usually too narrow, so it needn't be nearer the real one than the gap without."], "caution": "Some of these results are doubtful; see the notes after them.", "structure": {"cell": {"a": 8.646}, "sites": [["La", "4a", 0, 0, 0], ["Ir", "4b", 0.5, 0.5, 0.5], ["F", "24e", 0.2685, 0, 0]], "relaxed_in": "r²SCAN", "starting_structure": "a calculated one from the Alexandria database"}, "values": {"infrared_active_lines": 3, "strongest_line_cm-1": 494, "its_intensity_km_per_mol": 2638, "total_intensity_km_per_mol": 3013, "highest_polar_longitudinal_frequency_cm-1": 606, "lines": [{"frequency_cm-1": -23, "symmetry": "T1g", "relative_intensity": null, "raman_active": false, "kinetic_energy": "F 100%", "motion": "turns IrF₆ groups"}, {"frequency_cm-1": 165, "symmetry": "T2g", "relative_intensity": null, "raman_active": true, "kinetic_energy": "F 100%", "motion": "bends IrF₆ groups"}, {"frequency_cm-1": 166, "symmetry": "T1u", "relative_intensity": 14, "raman_active": false, "kinetic_energy": "La 61%, F 29%"}, {"frequency_cm-1": 197, "symmetry": "T2u", "relative_intensity": null, "raman_active": false, "kinetic_energy": "F 100%", "motion": "bends IrF₆ groups"}, {"frequency_cm-1": 242, "symmetry": "T1u", "relative_intensity": 0, "raman_active": false, "kinetic_energy": "F 60%, Ir 33%", "motion": "bends IrF₆ groups"}, {"frequency_cm-1": 494, "symmetry": "T1u", "relative_intensity": 100, "raman_active": false, "kinetic_energy": "F 86%", "motion": "stretches Ir–F antisymmetrically"}, {"frequency_cm-1": 569, "symmetry": "Eg", "relative_intensity": null, "raman_active": true, "kinetic_energy": "F 100%", "motion": "stretches Ir–F antisymmetrically"}, {"frequency_cm-1": 635, "symmetry": "A1g", "relative_intensity": null, "raman_active": true, "kinetic_energy": "F 100%", "motion": "stretches Ir–F symmetrically"}]}, "ground_state": {"method": "r²SCAN", "program": "dft", "energy_above_hull_meV_per_atom": 105, "magnetic_order": "none"}, "notes_on_the_results": {"notes": ["The Born charges, as means over directions and each element's atoms, are 4.41 for La, 2.84 for Ir and −1.21 for F. A line's dipole needn't follow from the mean Born charges, since their principal values run from −2.77 to −0.42 for F. A flat surface's strongest phonon polariton, at which the permittivity is −1, lies at 574 cm⁻¹.", "The lowest vibration at Γ, at 23i cm⁻¹, is too near zero to tell whether the crystal would distort."]}, "run_times": {"this_property": ["r²SCAN DFPT Γ-point phonons, permittivity and Born charges with their ground state (8 atoms, 5×5×5 k-mesh, further k-points of its own for the field's response): 16 s on 16 vCPUs (Intel Xeon)."]}}